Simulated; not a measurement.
{"formula": "FeBON", "space_group": "P4/nmm", "property": "lattice thermal conductivity", "of": {"temperature_K": 300}, "method": {"name": "harmonic phonons by finite displacements in r²SCAN", "program": "Our DFT code for the forces and phonopy 4.13 for the interpolation, with our own scripts for the force constants and sums", "known_error": "In our tests of r²SCAN, 11 of 136 crystals with a measured structure had an imaginary mode, and in 7 crystals whose lowest mode was at 20i to 73i cm⁻¹, VASP's lay within 9 cm⁻¹ of it."}, "notes": ["The electrons are smeared by 0.15 eV, which weakens any anomaly that comes from the Fermi surface.", "The k-points can move a metal's low modes far: in our tests a denser mesh raised one by half in one metal, and made a large imaginary one real in another.", "Wavevectors q are in the reciprocal axes of the conventional cell.", "The remaining notes are on the crystal's structure and ground state.", "A non-collinear magnetic order, of which none was calculated, may be lower.", "r²SCAN can give a metal moments that are too large, or that the real one lacks, and can choose the wrong order."], "caution": "Some of these results are doubtful; see the notes after them.", "values": {"conductivity_W_per_m_K": null}, "structure": {"origin_choice": 2, "cell": {"a": 3.235, "c": 6.351}, "sites": [["Fe", "2a", 0.75, 0.25, 0], ["B", "2c", 0.25, 0.25, 0.4012], ["O", "2b", 0.75, 0.25, 0.5], ["N", "2c", 0.25, 0.25, 0.1709]], "relaxed_in": "r²SCAN", "starting_structure": "a calculated one from the Open Quantum Materials Database"}, "ground_state": {"method": "r²SCAN", "program": "our DFT code", "energy_above_hull_meV_per_atom": 812, "magnetic_order": "antiferromagnetic"}, "notes_on_the_results": {"notes": ["No conductivity was calculated, since the Boltzmann equation needs every phonon to be real.", "The imaginary modes weren't calculated again with more k-points, although too few can make one where the bands are steep.", "There are imaginary modes at 7 of the 7 wavevectors that were calculated. The lowest calculated mode is 621i cm⁻¹ at q = (1/4, 1/4, 1/4). It has 59% of its kinetic energy on O and 41% on B, and moves the atoms mostly perpendicular to c. So in r²SCAN the crystal would distort at 0 K, but that functional can invent such a mode in a magnetic metal. In our test it gave a stable ferromagnet (hcp Co) a mode of about 250i cm⁻¹ in two codes, where PBEsol has a real one at 266 cm⁻¹. But 16% of the modes in its spectrum are imaginary, against 1% in that test."]}, "run_times": {"this_property": ["Our DFT code, r²SCAN single point (8 atoms, 1,600 k-points, spin-polarised): 37 s on 4 vCPUs (AMD EPYC).", "Our DFT code, r²SCAN single point, 30 runs (spin-polarised): from 20 s (8 atoms, 1,600 k-points) to 3.7 min (32 atoms, 400 k-points) on 16 vCPUs (AMD EPYC), summing to 37 min.", "phonopy, phonon spectrum and thermal properties from given force constants (8 atoms): 2 s on 4 vCPUs (AMD EPYC).", "phonopy, phonon density of states from given force constants (8 atoms): 2 s on 4 vCPUs (AMD EPYC).", "Together these used 9.9 vCPU-hours."]}}